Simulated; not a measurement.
{"formula": "ZnGa2Sn", "space_group": "Cmcm", "property": "Mössbauer parameters", "of": {"nucleus": "119Sn"}, "method": {"name": "r²SCAN", "program": "dft", "known_error": "In our tests its isomer shifts missed 27 measured ones by 0.12 mm/s on average, and its splittings were typically a quarter off, and too large for tin(II)."}, "notes": ["The parameters are for atoms at rest. Velocities are for the γ ray of 23.87 keV. The splitting has the sign of eQVzz, for the excited level's tabulated quadrupole moment Q of −132 mb (Stone, IAEA, INDC(NDS)-0833, 2021).", "The isomer shift is against CaSnO₃ or SnO₂, from the density at the nucleus by a straight line that is fitted to the measured shifts of 27 sites. How well it ranks similar crystals hasn't been tested.", "Spin–orbit coupling is left out, which can move the gradients at and beside Sn. In our tests it moved some heavy elements' by next to nothing, and Bi's in Bi₂Se₃ by over half.", "The remaining notes are on the crystal's structure and ground state.", "r²SCAN puts grey tin, the reference for Sn, about 0.1 eV per atom too far below white tin, the metal (against the real difference in Mehl et al., arXiv:2010.07168). So a metal's formation energy can be about 0.1 eV too high for each Sn atom, as our fit to measured intermetallics also finds, with a wide scatter. That changes its energy above the hull only where elemental Sn is a competing phase."], "structure": {"cell": {"a": 4.25, "b": 10.983, "c": 6.806}, "sites": [["Zn", "4c", 0, 0.2288, 0.25], ["Ga", "8f", 0, 0.3735, 0.5485], ["Sn", "4c", 0, 0.9609, 0.25]], "relaxed_in": "r²SCAN", "starting_structure": "a calculated one from the Alexandria database"}, "values": {"sites": {"Sn": {"isomer_shift_mm_per_s": 2.93, "quadrupole_splitting_mm_per_s": -0.08, "Vzz_1e21_V_per_m2": 1.0, "asymmetry": 0.08, "Vzz_axis": "along c"}}}, "ground_state": {"method": "r²SCAN", "program": "dft", "energy_above_hull_meV_per_atom": 155, "magnetic_order": "none"}, "notes_on_the_results": {"notes": ["At Sn, a coarser mesh of k-points changes the quadrupole splitting by 0.02 mm/s.", "By Löwdin's projections, Sn's valence shell holds 1.59 s and 2.19 p electrons, of which the p orbital along the axis of Vzz holds 0.70 electrons, and the two across it 0.74 each on average. These counts move charge from anions to cations, so they compare only between sites with like neighbours, and to about 0.03 electron. In our tests an imbalance of under 0.2 electron followed the gradient poorly. In a few test crystals an s electron was worth about +3.6 mm/s of shift, and a p electron −0.4."]}, "run_times": {"this_property": ["r²SCAN single point with electric field gradients, 2 runs (8 atoms): 14 s (1,344 k-points) and 23 s (2,700 k-points) on 16 vCPUs (AMD EPYC).", "r²SCAN single point (8 atoms, 600 k-points): 34 s on 4 vCPUs (AMD EPYC).", "Together these used 12 vCPU-minutes."]}}